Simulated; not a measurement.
{"formula": "AgGaSe2", "space_group": "I-42d", "property": "the elastic constants, and the bulk, shear and Young's moduli", "method": {"name": "small strains, starting from the crystal as relaxed in r²SCAN+rVV10", "program": "our DFT code", "run_in": "r²SCAN+rVV10", "as_run": ["Our DFT code strained the relaxed crystal, in r²SCAN+rVV10."], "in_general": "The cell is strained slightly along each independent direction, its atoms are relaxed, and the elastic constants are read from the stresses, in the ground state's own method and magnetic order. The moduli are Hill's means for a dense polycrystal at 0 K. They say how a perfect crystal gives at first, and nothing of when it yields or breaks. Our DFT code, VASP or ABINIT gives the forces and stresses, and our own scripts fit the constants to them. Outside our DFT code they also relax the atoms, and they correct VASP's stress for its cutoff."}, "notes": ["Our DFT code strained the relaxed crystal, in r²SCAN+rVV10."], "values": {"bulk_modulus_in_GPa": 60, "shear_modulus_in_GPa": 15, "Young's_modulus_in_GPa": 41}, "structure": {"cell": {"a": 5.989, "c": 10.919}, "sites": [["Ag", "4a", 0, 0, 0], ["Ga", "4b", 0, 0, 0.5], ["Se", "8d", 0.2813, 0.25, 0.125]], "relaxed_in": "r²SCAN+rVV10", "starting_structure": "a measured one from the Crystallography Open Database"}, "notes_on_the_results": {"notes": ["Elastic constants in GPa (atoms relaxed under strains of about 1%, x along a and y in the plane of a and b): C₁₁ = 78.9, C₁₂ = 52.4, C₁₃ = 53.0, C₃₃ = 68.3, C₄₄ = 14.8, C₆₆ = 26.6.", "A polycrystal, by Hill's mean: bulk modulus 60.1 GPa, shear modulus 14.9 GPa, Young's modulus 41.3 GPa, Poisson's ratio 0.39."]}, "run_times": {"this_calculation": ["Our DFT code, r²SCAN+rVV10 relaxation in a fixed cell for the elastic constants, 5 runs (8 atoms, 245 k-points): from 10 s (1 step) to 7.2 min (8 steps) on 16 vCPUs, summing to 13 min.", "Our DFT code, r²SCAN+rVV10 single point for the elastic constants (8 atoms, 245 k-points): 35 s on 4 vCPUs (Intel Xeon).", "Together these used 3.5 vCPU-hours."]}}